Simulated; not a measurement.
{"material": "amorphous Ge₄₉In₂₀Se₃₁", "nominal_atomic_percent": {"Ge": 49.0, "In": 20.0, "Se": 31.0}, "how_its_cells_were_made": "A learned potential (a NEP) cooled 6 melts of about 100 atoms (starting temperature 1200 K) at 0.7 K/ps, under 0.3 GPa, and another, PET-MAD, annealed them. VASP, in r²SCAN+rVV10 without spin, then relaxed each glass's atoms and volume at 0 K. The melts were cooled under a load, which was chosen to bring six trial glasses near their measured densities. So fast a quench leaves more disorder than a real glass has, and the composition may really crystallise or unmix.", "cell": "Number 6 of 6. One cell's values scatter about the glass's.", "atoms_in_the_cell": {"Ge": 49, "In": 20, "Se": 31}, "structure": {"method": "A learned potential's quench, last relaxed in r²SCAN+rVV10 by our DFT code.", "cubic_cell_side_angstrom": 13.627, "positions_angstrom": {"Ge": [[1.16, 9.63, 12.94], [12.11, 12.19, 10.18], [13.39, 7.8, 0.35], [1.46, 9.65, 10.52], [11.16, 4.59, 12.37], [11.48, 8.08, 10.45], [12.61, 6.56, 11.98], [5.59, 2.25, 10.71], [10.94, 8.68, 6.73], [7.26, 1.13, 1.22], [9.48, 5.06, 8.73], [8.07, 2.43, 10.9], [1.11, 5.77, 10.97], [5.14, 0.24, 9.33], [5.37, 6.48, 11.96], [13.18, 5.83, 7.78], [7.17, 13.46, 5.45], [10.63, 7.82, 4.42], [6.92, 0.96, 7.69], [9.11, 4.64, 11.07], [12.87, 9.94, 9.58], [4.65, 2.75, 12.97], [10.21, 4.59, 0.97], [7.06, 9.0, 5.48], [7.93, 6.52, 12.05], [9.04, 1.29, 8.88], [12.29, 2.48, 12.19], [2.42, 1.65, 4.84], [12.01, 12.19, 12.64], [9.2, 2.56, 2.15], [13.24, 9.39, 7.22], [0.55, 4.16, 9.25], [2.55, 13.56, 8.26], [9.8, 12.63, 9.36], [4.58, 3.92, 9.2], [3.43, 9.4, 0.22], [8.79, 10.35, 12.53], [2.34, 7.48, 9.67], [10.7, 2.96, 8.22], [11.07, 6.86, 8.41], [1.29, 7.55, 7.47], [10.92, 0.71, 13.21], [8.48, 0.83, 12.68], [4.95, 2.15, 1.8], [4.62, 6.45, 9.46], [8.36, 12.41, 11.33], [0.04, 0.21, 9.1], [12.62, 2.35, 9.74], [9.12, 8.43, 11.05]], "In": [[4.95, 5.1, 1.9], [2.62, 4.53, 12.69], [3.57, 7.58, 2.1], [7.65, 6.34, 7.3], [5.11, 9.72, 9.18], [10.05, 12.11, 3.08], [5.14, 12.24, 3.75], [11.93, 2.63, 5.84], [0.37, 3.59, 2.23], [13.55, 11.59, 5.88], [9.12, 5.7, 4.91], [3.41, 9.62, 6.51], [6.19, 2.83, 4.48], [9.38, 10.81, 7.47], [1.9, 11.57, 2.84], [6.99, 7.92, 2.2], [6.7, 10.14, 0.46], [1.76, 6.19, 5.2], [12.69, 8.56, 2.87], [3.14, 13.45, 12.35]], "Se": [[12.37, 13.59, 7.05], [2.43, 12.36, 5.73], [4.4, 11.52, 0.73], [1.5, 6.13, 0.97], [5.01, 8.94, 12.05], [2.48, 3.09, 8.22], [6.04, 12.09, 10.78], [11.92, 5.18, 2.49], [5.02, 9.3, 4.07], [7.6, 12.46, 2.06], [0.63, 11.93, 13.56], [1.64, 8.55, 3.8], [7.94, 8.75, 8.97], [2.81, 11.61, 10.06], [12.78, 5.25, 5.49], [13.63, 1.6, 4.02], [11.1, 1.02, 1.96], [8.89, 9.41, 3.63], [9.39, 3.03, 4.55], [12.63, 11.32, 3.36], [6.6, 4.09, 0.07], [9.03, 6.73, 0.67], [5.04, 6.72, 7.1], [6.78, 11.22, 6.69], [6.63, 5.77, 3.87], [9.6, 13.08, 5.5], [0.74, 2.41, 13.47], [2.67, 4.16, 3.75], [6.09, 3.27, 7.28], [3.03, 0.76, 2.55], [10.82, 10.46, 0.22]]}}, "density": {"method": "The volume that VASP's r²SCAN+rVV10 gave after the learned potential's quench.", "known_error": "It was about 4% under the measured density in 32 chalcogenide glasses and films.", "g_per_cm3": 5.45}, "thermal_conductivity": {"method": "Calculated by the harmonic theory of Allen and Feldman, in r²SCAN+rVV10 without spin, by our plane-wave PAW DFT code. That relaxed the cell's atoms again at its volume, to 0.003 eV/Å, and found its force constants by perturbation theory, at 300 eV and Γ. They were interpolated to 4×4×4 wavevectors. The long-ranged forces of the Born charges are left out in this cell, where the filled and empty levels at that k-point, which may be a defect's, lie within 0.5 eV, and the levels there are smeared by 0.05 eV. A mode's diffusivity sums its couplings to the others by the heat flux, and we gave that sum's delta function a Gaussian's standard deviation of 0.41 meV, which is four spacings of the lower half of the modes. The modes have Bose–Einstein statistics, and the structure is frozen at every temperature. Anharmonicity, the long free paths of sound waves, any electrons' heat and a film's interfaces are left out.", "known_error": "It usually reads low, and it failed its check on changes. For about 35 chalcogenide glasses and films at room temperature, it gave a median of about 0.75 of the measured value, and 0.6 to 1.15 for eight in ten. Most bulk selenides read about 0.7, as did Ge₂Sb₂Te₅, the best-measured film, while one laboratory's films and two Te-rich glasses mostly read high. It followed the changes among bulk Ge–Ga–Se glasses, but among like tellurides it did worse than assuming none. Other temperatures are unchecked, and many such glasses soften or crystallise below 600 K.", "at_300_k_w_per_m_k": 0.264, "along_x_y_and_z_at_300_k_w_per_m_k": [0.27, 0.275, 0.249], "by_temperature_w_per_m_k": {"100 K": 0.229, "150 K": 0.249, "200 K": 0.258, "250 K": 0.262, "300 K": 0.264, "400 K": 0.267, "500 K": 0.268, "600 K": 0.269}}, "run_times": ["r²SCAN+rVV10 relaxation, perturbation theory and Allen–Feldman sums in our DFT code (100 atoms): 861 s on 16 vCPUs (AMD EPYC)."]}